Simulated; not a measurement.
{"material": "I4/mmm NbPd₃(101) on P6/mmm BaAg₅(10-10)", "family": "joints between two conductors", "design": {"substrate": "BaAg5", "film": "NbPd3", "fit": 1}, "method": "One abrupt interface between two stoichiometric slabs in vacuum, at 0 K, with the film strained to the substrate. Indices are on the axes of each space group's standard setting. Each crystal was relaxed beforehand in r²SCAN+rVV10 in VASP. The learned potential PET-MAD ranked its faces and endings, and with D3 chose the arrangement, and but for magnetic metals and some other magnets set the film's thinning and inner displacements and each slab's far face, which DFT holds as they are. r²SCAN+rVV10 in our DFT code (PAW, 480 eV, dipole correction) relaxed up to 6 Å on each side of the interface, and the same atoms of each slab alone, for up to three pairs of endings. The values are those of the pair with the highest work of separation less the cost of its two cuts, which is the potential's less what the bare slabs gain in DFT.", "check_against_measurements": {"summary": "The works were compared with published values for 30 pairs. The 6 pairs of solid elements, whose values rest on estimated surface energies, were 0.27 J/m² off (root mean square), but the 24 of a metal on a carbide, nitride or boride, mostly measured as liquid drops and then raised by 28% (the median by which the solid metals' calculated surface energies exceed their liquids' measured surface tensions), were 1.3 J/m² too high on average, and their differences hardly beat predicting none (1.15 against 1.26 J/m²). The work functions of 41 faces, nearly all of elements, were 0.31 eV off, and 0.11 eV too low on average. Works between other compounds, and the distance, are unchecked. About a fifth of the library was added after this comparison: most of its magnets, ordered alloys and semimetals, every crystal of over 24 atoms, and those with Pr, Nd or a noble gas.", "properties": {"work of separation": {"bar": "missed, with an error in a change of 1.18 J/m², against a bar of 0.45 and 1.44 for predicting no change", "least_change_taken_as_resolved": "1.45 J/m²"}, "contact potential": {"bar": "missed, with an error in a change of 0.41 eV, against a bar of 0.30 and 0.82 for predicting no change", "least_change_taken_as_resolved": "0.45 eV"}}}, "warnings": ["Nothing tests how far the two crystals would react in time, or whether this interface could be grown. Other faces, endings or oxygen contents can give very different values."], "caution": "Some of these results are doubtful; see the notes after them.", "substrate": {"formula": "BaAg5", "space_group": "P6/mmm", "lattice_lengths_A": [5.825, 5.825, 4.541], "face": "(10-10)", "cells_in_the_ending": 1, "outer_planes_before_relaxing": "Ag, Ag₂ at 0.8 Å, Ag at 1.7 Å", "on_the_relaxed_bare_face": "each element's outermost atom lies at a depth of 0.0 Å for Ag and 3.2 Å for Ba", "bare_work_function_eV": 4.18}, "film": {"formula": "NbPd3", "space_group": "I4/mmm", "lattice_lengths_A": [3.896, 3.896, 7.995], "face": "(101)", "cells_in_the_ending": 1, "outer_planes_before_relaxing": "Pd, Nb at 0.9 Å, Pd at 1.8 Å, Pd at 2.6 Å", "on_the_relaxed_bare_face": "each element's outermost atom lies at a depth of 0.0 Å for Pd and 1.0 Å for Nb", "note": "The lattice lengths are the unstrained crystal's, and the bare levels the strained film's.", "bare_work_function_eV": 4.56}, "fit": "3 cells of NbPd₃(101) on 2 of BaAg₅(10-10), with [13-1] along [1-213], in 52.9 Å² and 84 atoms; the film is strained by +2.1% and −0.3% in the plane and −0.5% along its normal", "values": {"work_of_separation_J_per_m2": 3.04, "shortest_distance_across_A": 2.63, "contact_potential_eV": 0.39}, "standard_errors": {}, "definitions": {"work_of_separation_J_per_m2": "The energy to part the interface into two relaxed slabs, with the film still strained.", "shortest_distance_across_A": "The shortest distance between an atom of the substrate and one of the film.", "contact_potential_eV": "The film's work function less the substrate's, on the bare faces that join."}, "search": ["the learned potential PET-MAD, with D3's dispersion, relaxed 48 placings of 6 pairs of endings, and has a work of separation of 3.12 J/m² for this one", "BaAg₅ ends, before relaxing and in one cell of its face, in Ag, Ag₂ at 0.8 Å, Ag at 1.7 Å", "NbPd₃ ends, before relaxing and in one cell of its face, in Pd, Nb at 0.9 Å, Pd at 1.8 Å, Pd at 2.6 Å"], "other_endings": ["in the same DFT with NbPd₃ ending in Nb, Pd at 0.9 Å, Pd at 1.8 Å, Pd at 2.6 Å, which ranks 0.23 J/m² behind: contact potential −0.55 eV and work of separation 3.03 J/m², with a bare work function of 3.62 eV for NbPd₃ and Nb–Ag nearest across (its joined cell's furthest atom, of Ag, moved 1.81 Å; less sure, for a rearranged joined cell)", "in the same DFT with NbPd₃ ending in Pd, Pd at 0.9 Å, Nb at 1.8 Å, Pd at 2.6 Å, which ranks 0.31 J/m² behind: contact potential +0.43 eV and work of separation 2.74 J/m², with a bare work function of 4.60 eV for NbPd₃ and Pd–Ag nearest across (its joined cell's furthest atom, of Ag, moved 1.79 Å; less sure, for a rearranged joined cell)"], "bonding": "shortest distance across 2.63 Å (Pd–Ag, the film's atom first); contacts within 1.17 times their covalent radii and 0.7 Å of both atoms' shortest: Pd–Ag 35.9 per nm² at 2.63–3.11 Å, Nb–Ag 15.1 per nm² at 2.82–3.06 Å", "structure": {"cell_A": [[4.541, 5.825, 0.0], [-4.541, 5.825, 0.0], [0.0, 0.0, 40.96]], "symbols": "Ba Ag Ag Ag Ag Ag Ba Ag Ag Ag Ag Ag Ba Ag Ag Ag Ag Ag Ba Ag Ag Ag Ag Ag Ba Ag Ag Ag Ag Ag Ba Ag Ag Ag Ag Ag Pd Pd Nb Pd Pd Pd Nb Pd Pd Pd Nb Pd Pd Pd Nb Pd Pd Pd Nb Pd Pd Pd Nb Pd Pd Pd Nb Pd Pd Pd Nb Pd Pd Pd Nb Pd Pd Pd Nb Pd Pd Pd Nb Pd Pd Pd Nb Pd", "substrate_atoms": 36, "positions_from_the_learned_potential_A": [[0.0, 2.91, 6.68], [-2.27, 5.82, 6.84], [4.54, 5.83, 8.5], [-2.27, 7.3, 9.27], [2.27, 4.35, 9.27], [-0.0, 2.91, 10.08], [0.0, 0.0, 11.79], [2.27, 2.91, 11.79], [0.0, 2.91, 13.47], [2.27, 4.37, 14.31], [-2.27, 7.28, 14.31], [0.0, 5.82, 15.15], [-0.21, 2.97, 16.92], [-2.32, 5.82, 16.95], [4.5, 5.83, 18.6], [-2.37, 7.54, 19.4], [1.85, 4.48, 18.93], [-0.47, 2.13, 20.38], [0.0, 8.74, 6.68], [2.27, 5.82, 6.84], [-0.0, 5.83, 8.5], [2.27, 7.3, 9.27], [-2.27, 4.35, 9.27], [-0.0, 8.74, 10.08], [-0.0, 5.82, 11.79], [-2.27, 2.91, 11.79], [-0.0, 8.74, 13.47], [-2.27, 4.37, 14.31], [2.27, 7.28, 14.31], [-0.0, 11.65, 15.15], [-0.2, 8.67, 16.92], [2.29, 5.83, 16.66], [-0.33, 5.83, 20.26], [1.84, 7.18, 18.92], [-2.36, 4.1, 19.4], [-0.47, 9.52, 20.37], [-2.84, 3.88, 34.28], [-0.2, 7.77, 33.45], [2.53, 7.77, 32.68], [0.66, 9.71, 31.72], [-1.16, 7.77, 30.88], [1.55, 7.77, 30.04], [-0.31, 9.71, 29.17], [-2.15, 3.88, 28.3], [0.56, 7.77, 27.43], [-1.29, 9.7, 26.57], [1.39, 9.7, 25.72], [-0.45, 7.75, 24.83], [2.25, 7.77, 23.99], [0.39, 9.71, 23.09], [3.1, 5.82, 22.29], [1.4, 7.79, 21.45], [1.7, 5.82, 34.28], [-0.2, 3.88, 33.45], [2.53, 3.89, 32.68], [0.66, 5.82, 31.72], [-1.16, 3.88, 30.88], [1.55, 3.88, 30.04], [-0.31, 5.83, 29.17], [2.39, 5.82, 28.3], [0.56, 3.88, 27.43], [-1.3, 5.83, 26.57], [1.4, 5.82, 25.73], [-0.45, 3.89, 24.83], [2.25, 3.88, 23.99], [0.41, 5.82, 23.08], [-1.45, 7.71, 22.31], [1.4, 3.86, 21.45], [-2.84, 7.77, 34.28], [4.34, 5.83, 33.45], [-2.01, 5.83, 32.68], [0.66, 1.94, 31.72], [3.38, 5.82, 30.88], [-2.99, 5.83, 30.04], [-0.31, 1.94, 29.17], [-2.15, 7.77, 28.3], [-3.98, 5.82, 27.43], [-1.29, 1.94, 26.57], [1.39, 1.95, 25.72], [4.08, 5.82, 24.83], [-2.33, 5.82, 23.97], [0.39, 1.94, 23.09], [-1.45, 3.94, 22.31], [-3.26, 5.82, 21.37]], "relaxed_positions_A": [[0.0, 2.91, 6.68], [-2.27, 5.82, 6.84], [4.54, 5.83, 8.5], [-2.27, 7.3, 9.27], [2.27, 4.35, 9.27], [-0.0, 2.91, 10.08], [0.0, 0.0, 11.79], [2.27, 2.91, 11.79], [0.0, 2.91, 13.47], [2.27, 4.37, 14.31], [-2.27, 7.28, 14.31], [0.0, 5.82, 15.15], [-0.19, 2.97, 16.95], [-2.32, 5.82, 16.96], [4.49, 5.82, 18.61], [-2.38, 7.53, 19.39], [1.86, 4.48, 18.95], [-0.48, 2.12, 20.39], [0.0, 8.74, 6.68], [2.27, 5.82, 6.84], [-0.0, 5.83, 8.5], [2.27, 7.3, 9.27], [-2.27, 4.35, 9.27], [-0.0, 8.74, 10.08], [0.0, 5.82, 11.79], [-2.27, 2.91, 11.79], [0.0, 8.74, 13.47], [-2.27, 4.37, 14.31], [2.27, 7.28, 14.31], [0.0, 11.65, 15.15], [-0.19, 8.68, 16.95], [2.28, 5.83, 16.67], [-0.35, 5.83, 20.3], [1.86, 7.17, 18.95], [-2.38, 4.12, 19.39], [-0.48, 9.53, 20.39], [-2.85, 3.88, 34.31], [-0.21, 7.77, 33.47], [2.53, 7.77, 32.7], [0.66, 9.71, 31.75], [-1.16, 7.77, 30.9], [1.54, 7.77, 30.07], [-0.32, 9.71, 29.2], [-2.15, 3.88, 28.32], [0.55, 7.77, 27.45], [-1.3, 9.7, 26.59], [1.4, 9.7, 25.73], [-0.45, 7.75, 24.84], [2.25, 7.77, 24.01], [0.38, 9.71, 23.12], [3.11, 5.82, 22.27], [1.39, 7.81, 21.46], [1.69, 5.82, 34.31], [-0.21, 3.88, 33.47], [2.53, 3.88, 32.7], [0.66, 5.82, 31.75], [-1.16, 3.88, 30.9], [1.54, 3.88, 30.07], [-0.32, 5.83, 29.2], [2.39, 5.82, 28.32], [0.55, 3.88, 27.45], [-1.3, 5.82, 26.59], [1.4, 5.82, 25.74], [-0.45, 3.9, 24.84], [2.25, 3.88, 24.01], [0.42, 5.82, 23.1], [-1.45, 7.7, 22.31], [1.39, 3.84, 21.46], [-2.85, 7.77, 34.31], [4.33, 5.82, 33.47], [-2.01, 5.83, 32.7], [0.66, 1.94, 31.75], [3.38, 5.82, 30.9], [-3.0, 5.83, 30.07], [-0.32, 1.94, 29.2], [-2.15, 7.77, 28.32], [-3.99, 5.82, 27.45], [-1.3, 1.95, 26.59], [1.4, 1.94, 25.73], [4.07, 5.82, 24.84], [-2.33, 5.82, 23.99], [0.38, 1.93, 23.12], [-1.45, 3.95, 22.31], [-3.27, 5.82, 21.37]], "largest_force_eV_per_A": 0.014}, "notes_on_the_results": {"warnings": ["The joined cell has rearranged, moving an atom of Ag in BaAg₅ by 1.8 Å, and another search could end elsewhere."]}, "run_times": ["structure search with the learned potential PET-MAD and D3 (84 atoms): 204 s on 16 vCPUs (AMD EPYC).", "r²SCAN+rVV10 relaxation of a slab in our DFT code, 7 runs (36 to 84 atoms): 32 to 198 s each on 16 vCPUs (AMD EPYC, Intel Xeon).", "r²SCAN+rVV10 single point of a slab in our DFT code, 7 runs (36 to 84 atoms): 67 to 440 s each on 16 vCPUs (AMD EPYC)."]}